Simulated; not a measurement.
{"formula": "Sc2GaGe2", "space_group": "P4/mbm", "property": "orbital make-up of the electronic states", "method": {"name": "r²SCAN, with Löwdin's projections of the states", "program": "our DFT code", "known_error": "In our tests on 61 crystals, our DFT code and VASP agreed within 0.05 eV on a centre and 1 point on a share nine times in ten, but another choice of orbitals often changes a share by 10 to 60% of itself, and typically moves a centre by 0.1 eV, or by 0.3 for an early metal's d and 0.7 for a metal's p."}, "notes": ["Our DFT code projects the states on free atoms' orbitals, made orthogonal by Löwdin's method, and our own script averages over energy, so counts and shares are approximate.", "A shell's centre is the mean energy of the middle 80% of its filled states, over all its element's atoms, and its marks are the means around their 10% and 90% points. Its count includes its share of the bonds, so a formally empty shell has one too.", "Energies are from the Fermi level, and states are counted down to −17 eV. A shell may have gaps between its marks, so its centre is a mean and needn't be a level. Weight in a distant band can pull a mark far out, and the centre too.", "Densities of states are of both spins, and are converged to about 5%, except beside narrow peaks and in dips. Those at the Fermi level are averaged over about 0.1 eV, so beside a steep edge they take in its tail.", "The rest of the states lies in shells that aren't named, such as most elements' outer s, or in no orbital, as between the atoms. Most metals' empty p shells aren't projected on, so their neighbours' counts and shares take in part of that weight.", "The d shell of Sc is wide enough to take in part of the neighbours' states, so its weight in the filled states and at the Fermi level can be too high."], "structure": {"cell": {"a": 6.811, "c": 3.983}, "sites": [["Sc", "4g", 0.1775, 0.6775, 0], ["Ga", "2b", 0, 0, 0.5], ["Ge", "4h", 0.372, 0.872, 0.5]], "relaxed_in": "r²SCAN", "starting_structure": "a calculated one from the Alexandria database"}, "values": {"filled_shells": {"Sc 3d": {"electrons_per_atom": 1.9, "centre_eV": -2.24, "lower_mark_eV": -6.8, "upper_mark_eV": -0.3}, "Ga 4s": {"electrons_per_atom": 1.2, "centre_eV": -6.65, "lower_mark_eV": -10.4, "upper_mark_eV": -1.2}, "Ga 4p": {"electrons_per_atom": 2.2, "centre_eV": -3.95, "lower_mark_eV": -9.7, "upper_mark_eV": -1.3}, "Ge 4s": {"electrons_per_atom": 1.3, "centre_eV": -9.35, "lower_mark_eV": -11.6, "upper_mark_eV": -4.3}, "Ge 4p": {"electrons_per_atom": 3.0, "centre_eV": -3.63, "lower_mark_eV": -7.7, "upper_mark_eV": -1.4}}, "states_at_the_fermi_level_per_eV_per_atom": 0.46, "mean_states_per_eV_per_atom_in_ranges_from_the_fermi_level": {"−1.5 to 0 eV": 0.37, "−0.3 to 0 eV": 0.46, "0 to 0.3 eV": 0.4, "0 to 1.5 eV": 0.72}, "shares_at_the_fermi_level_percent": {"Sc 3d": 52, "Ge 4p": 18, "Ga 4s": 12, "Ga 4p": 8, "Ge 4s": 5, "the rest": 5}, "states_at_the_fermi_level_per_eV_per_atom_of_its_element": {"Sc 3d": 0.61, "Ga 4s": 0.27, "Ga 4p": 0.18, "Ge 4s": 0.063, "Ge 4p": 0.2}}, "ground_state": {"method": "r²SCAN", "program": "our DFT code", "energy_above_hull_meV_per_atom": 60, "magnetic_order": "none"}, "notes_on_the_results": {"notes": ["Within 1.5 eV of the Fermi level the density of states, per eV and atom and averaged over about 0.1 eV, is highest (1.16) at +1.25 eV. Within 1.5 eV of the Fermi level it is lowest (0.22) at −0.75 eV."]}, "run_times": {"this_property": ["Our DFT code, r²SCAN single point with density of states (10 atoms, 225 k-points, 1,700-point k-mesh for the density of states): 23 s on 16 vCPUs (Intel Xeon)."]}}